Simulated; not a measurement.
{"formula": "Zn2MnTe3", "space_group": "Cc", "property": "piezoelectric response", "method": {"name": "r²SCAN+rVV10, from the Berry phases and stresses of strained cells, the Born charges and the vibrations at Γ, at 0 K, with those charges from Berry phases, and with the electronic permittivity in PBEsol+U (U = 3.9 eV on Mn), in its magnetic order and averaged over that order's domains", "program": "dft", "known_error": "In our tests of r²SCAN on three crystals like wurtzite, d₃₃ was 2 to 20% from the measured one, and a soft crystal's coefficients, or those whose electrons' and atoms' parts largely cancel, can be much further off; none of those tests was on a magnet."}, "notes": ["The coefficients are the independent ones of one structural domain, in Voigt's notation, with x along a and y in the plane of a and b. e is for a held strain, and d for a free crystal. Both change sign in the inverted crystal.", "The values leave out spin–orbit coupling.", "The remaining notes are on the crystal's structure and ground state.", "Without a U, the gap in r²SCAN+rVV10 of a compound with moments on an open d shell can be several times too narrow.", "With spin–orbit coupling a gap in r²SCAN+rVV10 is usually too narrow, so it needn't be nearer the real one than the gap without.", "r²SCAN+rVV10 can choose the wrong magnetic order, or give one to a crystal that really has none."], "caution": "Some of these results are doubtful; see the notes after them.", "structure": {"cell": {"a": 7.538, "b": 13.063, "c": 7.5, "beta": 109.34}, "sites": [["Zn", "4a", 0, 0.0835, 0], ["Zn", "4a", 0.0001, 0.2474, 0.5004], ["Mn", "4a", 0.0005, 0.4164, 0.9994], ["Te", "4a", 0.1189, 0.0822, 0.3727], ["Te", "4a", 0.1285, 0.2463, 0.8737], ["Te", "4a", 0.1296, 0.4122, 0.3808]], "relaxed_in": "r²SCAN+rVV10", "starting_structure": "a calculated one from the Alexandria database"}, "values": {"largest_longitudinal_e_C_per_m2": 0.04, "largest_longitudinal_d_pC_per_N": 0.8, "largest_shear_d_pC_per_N": 1.8, "size_of_hydrostatic_d_pC_per_N": 0.1, "largest_longitudinal_g_mV_m_per_N": 8.9, "largest_thickness_coupling_k2_percent": 0.0, "largest_shear_thickness_coupling_k2_percent": 0.1, "largest_clamped_film_e31f_C_per_m2": 0.05, "largest_harvesting_figure_GPa": 0.02, "e_C_per_m2": {"e11": 0.03, "e12": -0.02, "e13": 0.0, "e15": 0.02, "e24": 0.03, "e26": -0.03, "e31": 0.02, "e32": 0.01, "e33": -0.04, "e35": 0.0}, "d_pC_per_N": {"d11": 0.4, "d12": -0.4, "d13": -0.1, "d15": 1.1, "d24": 1.6, "d26": -0.8, "d31": 0.3, "d32": 0.3, "d33": -0.7, "d35": 0.2}, "elastic_constants_GPa": {"C11": 79.3, "C12": 36.9, "C13": 30.9, "C22": 79.3, "C23": 30.9, "C33": 82.2, "C44": 16.7, "C55": 17.0, "C66": 21.4, "C15": 6.6, "C25": -6.0, "C35": 0.2, "C46": -6.4}}, "ground_state": {"method": "r²SCAN+rVV10", "program": "dft", "energy_above_hull_meV_per_atom": 17, "magnetic_order": "antiferromagnetic"}, "notes_on_the_results": {"notes": ["Those differ slightly, which adds to the error of any difference between the runs, and can by itself fail a check.", "Perturbation theory here doesn't take r²SCAN with spin, so the electronic permittivity, on which k² and g rest in part, is PBEsol+U's. HSE06 gave no electronic permittivity. The response to a field didn't converge with the k-points of our usual mesh, and no finer one was run. So PBEsol stood in for HSE06, with a U of 3.9 eV on Mn. In our tests PBEsol+U's value was 8 to 34% above HSE06's in seven magnets, and 81% in one with a narrow gap, so it doesn't compare well with another crystal's in HSE06.", "The longitudinal e is largest in size along (x, y, z) = (−0.45, 0.81, 0.37), at +0.04 C/m². Of that, +0.73 comes from the electrons with the atoms held, and −0.69 from the atoms' shifts.", "A plate's most nearly longitudinal thickness vibration has a coupling k² of under 0.1%, however the plate is cut. A shear thickness vibration's k² is up to 0.1%, with the normal along b. Its motion is along (x, y, z) = (0.82, 0.00, −0.57), with an e of 0.04 C/m² in size and a stiffness at zero field of 25.8 GPa. The static permittivity along that normal is 10.6.", "In a film that its substrate holds in the plane, the transverse coefficient e₃₁,f, which is the charge on its faces for a stretch in the plane, is up to 0.05 C/m² in size, with the film's normal along (x, y, z) = (0.36, 0.73, 0.58). The harvesting figure e₃₁,f²/ε is under 0.1 GPa.", "In size, the largest longitudinal d is 0.8 pC/N, along (x, y, z) = (−0.41, 0.81, 0.42). The largest voltage coefficient g of a plate with electrodes on its faces, which is d over the free crystal's permittivity, both along its normal, is 8.9 mV m/N, along (x, y, z) = (−0.41, 0.81, 0.42). The largest shear coefficient of any cut is 1.8 pC/N in size, with the field along b, and the shear in a plane that contains the field. The hydrostatic coefficient, which is the polarisation that an equal pressure on all sides gives, is 0.1 pC/N in size.", "No total e here reaches 0.1 C/m², and two programs' values can differ by 0.02 C/m², so e and the figures that follow from it are rough.", "A run warned that its k-mesh is coarse for the Berry phase, since the states at two neighbouring points overlap by only 0.79. So e and the figures that follow from it may be off, by an amount that we haven't tested.", "For comparison, the crystal was relaxed again and calculated wholly in PBEsol, with a U of 3.9 eV on Mn, without dispersion forces. Its volume there is 0.6% larger. Its gap on the k-mesh is then 1.60 eV. That gives a largest longitudinal e of 0.05 C/m² and d of 1.1 pC/N. That relaxation, and any run in PBEsol with phonons or Berry phases, count in this record's times, but not in its values.", "The remaining notes are on the crystal's structure and ground state.", "The ground state's band edges weren't searched for again with spin–orbit coupling, so its gap with that may be too wide."]}, "run_times": {"this_property": ["r²SCAN+rVV10 finite-difference Γ-point phonons with their ground state (24 atoms, 24 k-points, spin-polarised): 28 min on 16 vCPUs (AMD EPYC).", "r²SCAN+rVV10 single point with Berry-phase polarisation, 86 runs (24 atoms, spin-polarised): from 28 s (32 k-points) to 2.0 min (48 k-points) on 16 vCPUs, summing to 1.7 h.", "HSE06 single point (24 atoms, 12 k-points, spin-polarised): 71 s on 16 vCPUs (AMD EPYC).", "HSE06 DFPT permittivity and Born charges with their ground state (24 atoms, 12 k-points, spin-polarised): 78 min on 32 vCPUs (AMD EPYC).", "PBEsol+U single point, 3 runs (24 atoms, spin-polarised): from 16 s (18 k-points) to 68 s (75 k-points) on 16 vCPUs (AMD EPYC), summing to 2.2 min.", "PBEsol+U single point with band energies, 4 runs (24 atoms, 75 k-points, spin-polarised): from 44 s (bands at 7 k-points) to 4.0 min (bands at 94 k-points) on 16 vCPUs, summing to 8.6 min.", "PBEsol+U DFPT permittivity and Born charges with their ground state (24 atoms, 12 k-points, spin-polarised): 7.4 min on 16 vCPUs (AMD EPYC).", "PBEsol+U DFPT permittivity and Born charges with their ground state (24 atoms, 24 k-points, 75-point k-mesh for the density and further k-points of its own for the field's response, spin-polarised): 5.3 min on 32 vCPUs (AMD EPYC).", "PBEsol+U relaxation (24 atoms, 18 k-points, spin-polarised, 4 steps): 25 s on 16 vCPUs (AMD EPYC).", "PBEsol+U DFPT Γ-point phonons, permittivity and Born charges with their ground state (24 atoms, 24 k-points, 75-point k-mesh for the density and further k-points of its own for the field's response, spin-polarised): 6.7 min on 32 vCPUs (AMD EPYC).", "PBEsol+U single point with Berry-phase polarisation, 13 runs (24 atoms, 75 k-points, spin-polarised): 42 to 69 s each on 16 vCPUs (AMD EPYC), summing to 11 min.", "Together these used 91 vCPU-hours."]}}